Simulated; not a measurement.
{"formula": "C11H13N5", "space_group": "C2/c", "property": "refractive index and optical absorption", "method": {"name": "r²SCAN+rVV10 by independent particles, moved to HSE06's gap, without excitons, local fields, phonons or spin–orbit coupling", "program": "dft", "known_error": "In our tests on three crystals of molecules or rare-gas atoms the refractive index was 6 to 9% too high, partly because their relaxed cells are denser than the measured ones."}, "notes": ["Local fields, which are strong in a molecule or a molecular ion, would lower the index most along its bonds, and can halve the birefringence.", "The onsets rest on HSE06's gap, which is too narrow in such crystals, and leave out excitons, which lower a real edge and so take back much of that error, or reverse it. In our two tests, that gap lay 0.3 and 0.4 eV above the measured edge of absorption.", "Coordinates of k are in the reciprocal axes of the conventional cell.", "The remaining notes are on the crystal's structure and ground state.", "In a crystal of molecules, the gap in r²SCAN+rVV10 was typically 35 to 45% narrower than by G₀W₀ in our tests."], "structure": {"cell": {"a": 7.434, "b": 6.608, "c": 19.002, "beta": 98.48}, "sites": [["C", "4e", 0, 0.0375, 0.25], ["C", "8f", 0.0728, 0.2807, 0.7011], ["C", "8f", 0.0826, 0.07, 0.701], ["C", "8f", 0.1424, 0.3952, 0.6442], ["C", "8f", 0.1632, 0.3468, 0.0664], ["C", "8f", 0.2096, 0.0249, 0.4451], ["H", "4e", 0, 0.2016, 0.25], ["H", "8f", 0.0275, 0.354, 0.3601], ["H", "8f", 0.0494, 0.331, 0.0229], ["H", "8f", 0.0666, 0.02, 0.9317], ["H", "8f", 0.1514, -0.0058, 0.6622], ["H", "8f", 0.2348, 0.2019, 0.0726], ["H", "8f", 0.2278, 0.0803, 0.4999], ["N", "4e", 0, 0.6136, 0.25], ["N", "8f", 0.098, 0.4061, 0.1324], ["N", "8f", 0.2492, 0.3149, 0.6038]], "relaxed_in": "r²SCAN+rVV10", "starting_structure": "a measured one from the Crystallography Open Database"}, "values": {"refractive_index_at_long_wavelengths": 1.85, "electronic_permittivity": 3.41, "refractive_index_at_589_nm": 1.91, "refractive_index_at_589_nm_by_polarisation": {"at 41° from a": 1.61, "along b": 1.94, "at 32° from c": 2.13}, "birefringence_at_long_wavelengths": 0.434, "birefringence_at_589_nm": 0.513, "abbe_number": 18, "onset_of_direct_absorption_at_1_per_μm_eV": 3.63, "onset_above_band_gap_eV": 0.21, "onset_of_direct_absorption_at_10_per_μm_eV": 3.82, "direct_absorption_at_589_nm_per_μm": 0, "efficiency_of_an_ideal_solar_cell_0.5_μm_thick_by_direct_absorption_percent": 0.9}, "ground_state": {"method": "r²SCAN+rVV10", "program": "dft", "energy_above_hull_meV_per_atom": 185, "magnetic_order": "none"}, "notes_on_the_results": {"notes": ["Every transition is moved up by 0.87 eV, which makes the least direct gap 3.42 eV, as in HSE06. That is also its band gap.", "The transition across r²SCAN+rVV10's least direct gap, at the zone-boundary point k = (1, 0, 0), is forbidden or nearly so: its Kane energy 2|p|²/m is under 0.01 eV. The first transition at that point whose mean Kane energy is 1 eV or more lies 1.35 eV higher.", "Some polarisation reaches 1 per μm at 3.54 eV, and at 3.84 eV all of them do, a spread of 0.30 eV. The first polarisation lies at 31° from a and the last at 38° from a, 69° apart.", "Up to 10 eV, the mean ε₂, smoothed by 0.1 eV, has 5 peaks, of which the lowest in energy and the most prominent are 2.8 at 4.0 eV, 5.4 at 5.3 eV, 3.4 at 6.0 eV and 1.3 at 8.2 eV.", "The remaining notes are on the crystal's structure and ground state.", "Its volume ends 5% smaller than in the measured structure from which it began. The calculation leaves out thermal and zero-point expansion."]}, "run_times": {"this_property": ["HSE06 single point with band energies (58 atoms, 30 k-points, bands at 4 k-points): 55 s on 32 vCPUs (Intel Xeon).", "r²SCAN+rVV10 single point with independent-particle optics (58 atoms, 36 k-points, 206 bands, k·p interpolation between the k-points): 22 s on 16 vCPUs (AMD EPYC).", "r²SCAN+rVV10 single point with independent-particle optics (58 atoms, 36 k-points, 1 k-point for the optics, 77 empty bands): 34 s on 16 vCPUs (Intel Xeon).", "Together these used 44 vCPU-minutes."]}}